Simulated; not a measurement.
{"material": "Cu(111) on LaScO₃(001) (orthorhombic perovskite structure)", "family": "metal films on oxides and halides", "design": {"metal": "Cu(111)", "substrate": "LaScO3(001)"}, "interface": "Cu(111) on LaScO₃(001) (orthorhombic perovskite structure)", "metal_structure": "fcc", "model": "A clean film on a clean face, at 0 K. It is strained to a common cell with at least six of its atoms to a layer, and never to a smaller one or a multiple of that, even where the two lattices match, so it usually meets the face at many different sites. The work of adhesion is the work to part them, or twice the metal's surface energy if that is less. The contact angle follows from it by the Young–Dupré equation.", "method": "r²SCAN+rVV10 with PAW at 450 eV, in the DFT code. The learned potential PET-MAD searched for the face's reconstruction and the film's placing, and DFT relaxed the lowest that it found, with the ceramic's lower half held and the film's outer layers rigid. There is no dipole correction. Each material's crystal and surface energy, and an insulator's band edges, were calculated once beforehand, and aren't among this design's timed runs.", "check_against_measurements": {"summary": "The work of adhesion was compared with published wetting, mostly read at second hand (Harding 1970, Ogino 1973, Li 1992, Gladkikh 2015, and others). Nearly all is of liquid drops, whose works were divided by 0.78, the median ratio of the liquids' measured tensions to the calculated surface energies. On 46 pairs, changes were 0.73 J/m² off, against 0.84 for predicting none, but changes of substrate alone were no better than predicting none, and Fe, Co and Ni on silica came out about 1 J/m² too low. So the least change is supported only for a change of metal. A single contact angle, fitted to all pairs, does better, at 0.60. Pairs that reacted in the laboratory were left out, though some are allowed here, such as Ti on MgO. The angle was not scored, and the height and the barrier are unchecked. Three pairs that were found later, on Y₂O₃ and BaTiO₃, were missed by 0.4 to 0.6 J/m², and leave those figures nearly as they are. Only 16 of the listed crystals were compared, so the rest are unchecked, as are films of Sb, Bi and compounds.", "properties": {"work of adhesion": {"bar": "missed, with an error in a change of 0.73 J/m² where at most 0.45 was allowed, and 73% of signs right where 80% were needed", "least_change_taken_as_resolved": "0.8 J/m²"}}, "failed": {"a work of adhesion's change between two substrates": "an error in a change of 0.68 J/m², against a bar of 0.45 and 0.60 for predicting no change"}}, "known_limit": "The work to part is the strained film's, while the metal's surface energy is the unstrained one. The contact angle, the cap on the work of adhesion and any interface energy therefore mix the two, and may be biased where the strain changes the film's area by over 5%, as it does in this cell. The size of that bias wasn't calculated.", "work_of_adhesion_J_per_m2": 1.19, "work_to_part_J_per_m2": 1.19, "work_to_part_before_sides_relax_J_per_m2": 1.53, "work_to_part_by_PET_MAD_J_per_m2": 0.89, "given_back_as_sides_relax_J_per_m2": {"film": 0.09, "ceramic": 0.25}, "contact_angle_degrees": 111, "metal_surface_energy_J_per_m2": 1.85, "ceramic_surface_energy_mean_of_both_faces_J_per_m2": 1.52, "first_layer_above_highest_ceramic_atom_angstrom": 1.77, "first_layer_to_nearest_ceramic_atom": {"Cu–O": {"least_angstrom": 1.96, "mean_angstrom": 2.67, "film_atoms": 24, "film_atoms_near_the_least": 10, "near_means_within_angstrom": 0.35}, "Cu–La": {"least_angstrom": 2.95, "mean_angstrom": 3.44, "film_atoms": 24, "film_atoms_near_the_least": 10, "near_means_within_angstrom": 0.35}, "Cu–Sc": {"least_angstrom": 2.92, "mean_angstrom": 3.49, "film_atoms": 24, "film_atoms_near_the_least": 8, "near_means_within_angstrom": 0.35}}, "in_the_top_angstrom_of_a_cell_of_the_bare_face": "3 O, 2 La and 2 Sc", "area_angstrom2": 139.9, "film_principal_strains": [0.0685, -0.0067], "angle_as_laid_between_film_shortest_in_plane_bond_and_face_shortest_repeat_degrees": 31.8, "k_mesh": [3, 2, 1], "electron_barrier_with_HSE06_edges_eV": 2.35, "ceramic_HSE06_gap_on_its_mesh_eV": 5.86, "barrier_range_over_the_middle_atoms_eV": 0.61, "barrier_definition": "The bulk's HSE06 conduction edge, lined up on the electrostatic potential at the slab's middle atoms, less the slab's r²SCAN+rVV10 Fermi level. The range is the span of those atoms' line-ups. That span is between single sites of a thin, relaxed slab, and isn't the mean's error. In 173 test designs the innermost atoms alone moved the mean by at most about 0.25 eV.", "bulk_HSE06_and_r2SCAN_edges_seconds_on_16_CPUs": 309, "crystals": ["LaScO₃ is indexed in Pnma, with a = 5.776 Å, b = 8.071 Å, c = 5.665 Å, as DFT relaxed it. It started from the Crystallography Open Database's entry 1532823, which PET-MAD relaxed first."], "structure_relaxed_by_PET_MAD": {"cell_angstrom": [[0.0, 8.071, 0.0], [-17.327, 0.0, 0.0], [0.0, 0.0, 29.244]], "elements": ["O", "O", "O", "O", "O", "O", "O", "O", "O", "La", "La", "La", "Sc", "Sc", "Sc", "Sc", "Sc", "Sc", "La", "La", "La", "O", "O", "O", "O", "O", "O", "O", "O", "O", "O", "O", "O", "O", "O", "O", "O", "O", "O", "La", "La", "La", "Sc", "Sc", "Sc", "Sc", "Sc", "Sc", "La", "La", "La", "O", "O", "O", "O", "O", "O", "O", "O", "O", "O", "O", "O", "O", "O", "O", "O", "O", "O", "La", "La", "La", "Sc", "Sc", "Sc", "Sc", "Sc", "Sc", "La", "La", "La", "O", "O", "O", "O", "O", "O", "O", "O", "O", "O", "O", "O", "O", "O", "O", "O", "O", "O", "La", "La", "La", "Sc", "Sc", "Sc", "Sc", "Sc", "Sc", "La", "La", "La", "O", "O", "O", "O", "O", "O", "O", "O", "O", "Cu", "Cu", "Cu", "Cu", "Cu", "Cu", "Cu", "Cu", "Cu", "Cu", "Cu", "Cu", "Cu", "Cu", "Cu", "Cu", "Cu", "Cu", "Cu", "Cu", "Cu", "Cu", "Cu", "Cu", "Cu", "Cu", "Cu", "Cu", "Cu", "Cu", "Cu", "Cu", "Cu", "Cu", "Cu", "Cu", "Cu", "Cu", "Cu", "Cu", "Cu", "Cu", "Cu", "Cu", "Cu", "Cu", "Cu", "Cu", "Cu", "Cu", "Cu", "Cu", "Cu", "Cu", "Cu", "Cu", "Cu", "Cu", "Cu", "Cu", "Cu", "Cu", "Cu", "Cu", "Cu", "Cu", "Cu", "Cu", "Cu", "Cu", "Cu", "Cu", "Cu", "Cu", "Cu", "Cu", "Cu", "Cu", "Cu", "Cu", "Cu", "Cu", "Cu", "Cu", "Cu", "Cu", "Cu", "Cu", "Cu", "Cu", "Cu", "Cu", "Cu", "Cu", "Cu", "Cu"], "positions_angstrom": [[-7.838, 4.114, 5.5], [-2.062, 4.114, 5.5], [-13.614, 4.114, 5.5], [-7.838, 8.003, 5.502], [-2.063, 8.003, 5.502], [-13.614, 8.003, 5.502], [-5.505, 2.022, 5.806], [-17.057, 2.022, 5.806], [-11.281, 2.022, 5.806], [-8.854, 6.058, 6.321], [-3.078, 6.058, 6.321], [-14.63, 6.058, 6.321], [-11.798, 0.083, 6.372], [-6.022, 0.083, 6.372], [-0.246, 0.083, 6.372], [-11.798, 3.96, 6.371], [-6.022, 3.96, 6.371], [-0.246, 3.96, 6.371], [-8.867, 2.023, 6.149], [-3.091, 2.023, 6.149], [-14.643, 2.023, 6.149], [-11.402, 6.058, 6.53], [-5.626, 6.058, 6.53], [-17.178, 6.058, 6.53], [-9.921, 3.757, 7.514], [-4.145, 3.757, 7.514], [-15.696, 3.757, 7.514], [-9.921, 0.295, 7.516], [-4.145, 0.295, 7.516], [-15.697, 0.295, 7.516], [-6.886, 3.684, 8.126], [-1.11, 3.684, 8.126], [-12.662, 3.684, 8.126], [-6.885, 0.357, 8.128], [-1.109, 0.357, 8.128], [-12.661, 0.357, 8.128], [-8.427, 6.056, 8.607], [-2.651, 6.056, 8.607], [-14.203, 6.056, 8.607], [-11.298, 2.021, 9.157], [-5.522, 2.021, 9.157], [-17.074, 2.021, 9.157], [-8.675, 8.07, 9.166], [-2.899, 8.07, 9.166], [-14.451, 8.07, 9.166], [-8.675, 4.042, 9.165], [-2.899, 4.042, 9.165], [-14.451, 4.042, 9.165], [-5.967, 6.056, 9.18], [-0.192, 6.056, 9.18], [-11.743, 6.056, 9.18], [-8.848, 2.02, 9.693], [-3.073, 2.02, 9.693], [-14.624, 2.02, 9.693], [-10.372, 4.453, 10.339], [-4.596, 4.453, 10.339], [-16.147, 4.453, 10.339], [-10.372, 7.654, 10.339], [-4.596, 7.654, 10.339], [-16.147, 7.654, 10.339], [-7.507, 4.435, 10.885], [-1.693, 4.466, 10.865], [-13.263, 4.459, 10.881], [-7.506, 7.672, 10.882], [-1.693, 7.642, 10.864], [-13.264, 7.651, 10.883], [-5.967, 2.021, 11.503], [-0.188, 2.019, 11.509], [-11.766, 2.021, 11.528], [-8.878, 6.056, 11.966], [-3.145, 6.055, 11.95], [-14.664, 6.055, 11.978], [-11.562, 8.057, 12.02], [-5.789, 8.072, 12.017], [-0.013, 8.064, 12.011], [-11.562, 4.056, 12.019], [-5.789, 4.04, 12.018], [-0.011, 4.044, 12.01], [-8.405, 2.023, 12.063], [-2.646, 2.023, 12.082], [-14.202, 2.019, 12.051], [-11.308, 6.058, 12.568], [-5.638, 6.057, 12.523], [-17.073, 6.055, 12.547], [-9.832, 3.624, 13.172], [-3.973, 3.769, 13.031], [-15.563, 3.639, 13.147], [-9.832, 0.42, 13.174], [-3.966, 0.268, 13.021], [-15.57, 0.398, 13.164], [-6.991, 3.641, 13.75], [-1.157, 3.665, 13.746], [-12.714, 3.723, 13.761], [-6.991, 0.403, 13.751], [-1.151, 0.363, 13.752], [-12.711, 0.312, 13.77], [-8.513, 6.061, 14.397], [-2.612, 6.054, 14.406], [-14.227, 6.057, 14.425], [-11.375, 2.025, 14.793], [-5.616, 2.02, 14.988], [0.206, 2.02, 14.849], [-8.761, 0.04, 14.853], [-2.994, 0.012, 14.78], [-14.515, 0.02, 14.869], [-8.762, 4.009, 14.851], [-2.993, 4.025, 14.787], [-14.514, 4.02, 14.86], [-6.031, 6.056, 14.832], [-0.194, 6.055, 14.829], [-11.753, 6.064, 14.881], [-8.904, 2.027, 15.396], [-3.159, 2.018, 15.091], [-14.448, 2.021, 15.332], [-10.551, 4.271, 15.896], [-4.815, 4.279, 15.667], [-16.352, 4.213, 15.775], [-10.552, 7.864, 15.905], [-4.82, 7.84, 15.649], [-16.344, 7.882, 15.828], [-2.845, 6.121, 17.641], [-2.878, 8.869, 17.714], [-5.029, 7.513, 17.582], [-7.301, 6.114, 17.671], [-2.874, 11.455, 17.742], [-5.154, 10.15, 17.913], [-7.232, 8.716, 17.698], [-9.434, 7.423, 17.63], [-11.646, 6.116, 17.894], [-5.023, 12.779, 17.59], [-7.233, 11.584, 17.693], [-9.27, 10.141, 17.499], [-11.574, 8.761, 17.58], [-13.697, 7.43, 17.703], [-15.876, 6.137, 17.714], [-9.435, 12.86, 17.622], [-11.585, 11.537, 17.565], [-13.754, 10.14, 17.37], [-15.938, 8.752, 17.632], [-0.804, 7.493, 17.654], [-13.708, 12.887, 17.69], [-15.94, 11.574, 17.613], [-0.767, 10.159, 17.769], [-0.808, 12.826, 17.678], [-1.339, 6.125, 19.676], [-1.358, 8.793, 19.716], [-3.541, 7.451, 19.654], [-5.678, 6.117, 19.592], [-1.356, 11.518, 19.726], [-3.534, 10.151, 19.733], [-5.715, 8.72, 19.724], [-7.91, 7.451, 19.678], [-10.024, 6.112, 19.697], [-3.542, 12.871, 19.664], [-5.712, 11.586, 19.726], [-7.845, 10.154, 19.646], [-10.016, 8.861, 19.619], [-12.186, 7.542, 19.732], [-14.351, 6.118, 19.701], [-7.908, 12.851, 19.675], [-10.018, 11.44, 19.618], [-12.213, 10.155, 19.522], [-14.366, 8.849, 19.614], [-16.52, 7.473, 19.689], [-12.187, 12.76, 19.725], [-14.365, 11.458, 19.601], [-16.488, 10.161, 19.629], [-16.514, 12.843, 19.679], [0.179, 6.12, 21.688], [0.179, 8.811, 21.688], [-1.987, 7.465, 21.688], [-4.153, 6.12, 21.688], [0.179, 11.501, 21.688], [-1.987, 10.156, 21.688], [-4.153, 8.811, 21.688], [-6.319, 7.465, 21.688], [-8.484, 6.12, 21.688], [-1.987, 12.846, 21.688], [-4.153, 11.501, 21.688], [-6.319, 10.156, 21.688], [-8.484, 8.811, 21.688], [-10.65, 7.465, 21.688], [-12.816, 6.12, 21.688], [-6.319, 12.846, 21.688], [-8.484, 11.501, 21.688], [-10.65, 10.156, 21.688], [-12.816, 8.811, 21.688], [-14.982, 7.465, 21.688], [-10.65, 12.846, 21.688], [-12.816, 11.501, 21.688], [-14.982, 10.156, 21.688], [-14.982, 12.846, 21.688], [-2.709, 6.12, 23.744], [-2.709, 8.811, 23.744], [-4.875, 7.465, 23.744], [-7.041, 6.12, 23.744], [-2.709, 11.501, 23.744], [-4.875, 10.156, 23.744], [-7.041, 8.811, 23.744], [-9.206, 7.465, 23.744], [-11.372, 6.12, 23.744], [-4.875, 12.846, 23.744], [-7.041, 11.501, 23.744], [-9.206, 10.156, 23.744], [-11.372, 8.811, 23.744], [-13.538, 7.465, 23.744], [-15.704, 6.12, 23.744], [-9.206, 12.846, 23.744], [-11.372, 11.501, 23.744], [-13.538, 10.156, 23.744], [-15.704, 8.811, 23.744], [-0.543, 7.465, 23.744], [-13.538, 12.846, 23.744], [-15.704, 11.501, 23.744], [-0.543, 10.156, 23.744], [-0.543, 12.846, 23.744]]}, "structure_relaxed_by_DFT": {"cell_angstrom": [[0.0, 8.071, 0.0], [-17.327, 0.0, 0.0], [0.0, 0.0, 29.244]], "elements": ["O", "O", "O", "O", "O", "O", "O", "O", "O", "La", "La", "La", "Sc", "Sc", "Sc", "Sc", "Sc", "Sc", "La", "La", "La", "O", "O", "O", "O", "O", "O", "O", "O", "O", "O", "O", "O", "O", "O", "O", "O", "O", "O", "La", "La", "La", "Sc", "Sc", "Sc", "Sc", "Sc", "Sc", "La", "La", "La", "O", "O", "O", "O", "O", "O", "O", "O", "O", "O", "O", "O", "O", "O", "O", "O", "O", "O", "La", "La", "La", "Sc", "Sc", "Sc", "Sc", "Sc", "Sc", "La", "La", "La", "O", "O", "O", "O", "O", "O", "O", "O", "O", "O", "O", "O", "O", "O", "O", "O", "O", "O", "La", "La", "La", "Sc", "Sc", "Sc", "Sc", "Sc", "Sc", "La", "La", "La", "O", "O", "O", "O", "O", "O", "O", "O", "O", "Cu", "Cu", "Cu", "Cu", "Cu", "Cu", "Cu", "Cu", "Cu", "Cu", "Cu", "Cu", "Cu", "Cu", "Cu", "Cu", "Cu", "Cu", "Cu", "Cu", "Cu", "Cu", "Cu", "Cu", "Cu", "Cu", "Cu", "Cu", "Cu", "Cu", "Cu", "Cu", "Cu", "Cu", "Cu", "Cu", "Cu", "Cu", "Cu", "Cu", "Cu", "Cu", "Cu", "Cu", "Cu", "Cu", "Cu", "Cu", "Cu", "Cu", "Cu", "Cu", "Cu", "Cu", "Cu", "Cu", "Cu", "Cu", "Cu", "Cu", "Cu", "Cu", "Cu", "Cu", "Cu", "Cu", "Cu", "Cu", "Cu", "Cu", "Cu", "Cu", "Cu", "Cu", "Cu", "Cu", "Cu", "Cu", "Cu", "Cu", "Cu", "Cu", "Cu", "Cu", "Cu", "Cu", "Cu", "Cu", "Cu", "Cu", "Cu", "Cu", "Cu", "Cu", "Cu", "Cu"], "positions_angstrom": [[-7.838, 4.114, 5.5], [-2.062, 4.114, 5.5], [-13.614, 4.114, 5.5], [-7.838, 8.003, 5.502], [-2.063, 8.003, 5.502], [-13.614, 8.003, 5.502], [-5.505, 2.022, 5.806], [-17.057, 2.022, 5.806], [-11.281, 2.022, 5.806], [-8.854, 6.058, 6.321], [-3.078, 6.058, 6.321], [-14.63, 6.058, 6.321], [-11.798, 0.083, 6.372], [-6.022, 0.083, 6.372], [-0.246, 0.083, 6.372], [-11.798, 3.96, 6.371], [-6.022, 3.96, 6.371], [-0.246, 3.96, 6.371], [-8.867, 2.023, 6.149], [-3.091, 2.023, 6.149], [-14.643, 2.023, 6.149], [-11.402, 6.058, 6.53], [-5.626, 6.058, 6.53], [-17.178, 6.058, 6.53], [-9.921, 3.757, 7.514], [-4.145, 3.757, 7.514], [-15.696, 3.757, 7.514], [-9.921, 0.295, 7.516], [-4.145, 0.295, 7.516], [-15.697, 0.295, 7.516], [-6.886, 3.684, 8.126], [-1.11, 3.684, 8.126], [-12.662, 3.684, 8.126], [-6.885, 0.357, 8.128], [-1.109, 0.357, 8.128], [-12.661, 0.357, 8.128], [-8.427, 6.056, 8.607], [-2.651, 6.056, 8.607], [-14.203, 6.056, 8.607], [-11.298, 2.021, 9.157], [-5.522, 2.021, 9.157], [-17.074, 2.021, 9.157], [-8.675, 8.07, 9.166], [-2.899, 8.07, 9.166], [-14.451, 8.07, 9.166], [-8.675, 4.042, 9.165], [-2.899, 4.042, 9.165], [-14.451, 4.042, 9.165], [-5.967, 6.056, 9.18], [-0.192, 6.056, 9.18], [-11.743, 6.056, 9.18], [-8.848, 2.02, 9.693], [-3.073, 2.02, 9.693], [-14.624, 2.02, 9.693], [-10.372, 4.453, 10.339], [-4.596, 4.453, 10.339], [-16.147, 4.453, 10.339], [-10.372, 7.654, 10.339], [-4.596, 7.654, 10.339], [-16.147, 7.654, 10.339], [-7.508, 4.421, 10.87], [-1.678, 4.474, 10.846], [-13.26, 4.46, 10.866], [-7.508, 7.696, 10.871], [-1.678, 7.639, 10.846], [-13.262, 7.658, 10.869], [-5.92, 2.023, 11.531], [-0.171, 2.021, 11.525], [-11.746, 2.022, 11.528], [-8.859, 6.058, 11.965], [-3.143, 6.058, 11.953], [-14.653, 6.057, 11.986], [-11.557, 8.059, 12.008], [-5.782, 8.07, 12.017], [-0.015, 8.064, 12.005], [-11.557, 4.059, 12.008], [-5.783, 4.048, 12.018], [-0.013, 4.051, 12.005], [-8.396, 2.024, 12.062], [-2.662, 2.025, 12.136], [-14.199, 2.021, 12.053], [-11.322, 6.059, 12.539], [-5.73, 6.059, 12.505], [-17.078, 6.058, 12.552], [-9.831, 3.629, 13.16], [-3.959, 3.863, 12.996], [-15.552, 3.641, 13.145], [-9.833, 0.422, 13.161], [-3.956, 0.186, 12.991], [-15.558, 0.406, 13.156], [-7.001, 3.651, 13.744], [-1.153, 3.683, 13.734], [-12.703, 3.751, 13.738], [-7.002, 0.404, 13.743], [-1.15, 0.362, 13.736], [-12.705, 0.299, 13.74], [-8.578, 6.064, 14.384], [-2.598, 6.06, 14.391], [-14.24, 6.062, 14.416], [-11.384, 2.027, 14.785], [-5.62, 2.028, 14.985], [0.239, 2.025, 14.797], [-8.775, 0.048, 14.841], [-2.988, 0.001, 14.779], [-14.493, 0.021, 14.862], [-8.774, 4.008, 14.84], [-2.988, 4.05, 14.782], [-14.491, 4.03, 14.855], [-6.057, 6.063, 14.821], [-0.169, 6.062, 14.838], [-11.708, 6.066, 14.847], [-8.912, 2.03, 15.398], [-3.208, 2.025, 14.874], [-14.346, 2.027, 15.323], [-10.564, 4.252, 15.882], [-4.817, 4.297, 15.648], [-16.331, 4.185, 15.754], [-10.565, 7.887, 15.885], [-4.82, 7.834, 15.637], [-16.328, 7.931, 15.786], [-2.86, 6.111, 17.636], [-2.881, 8.856, 17.708], [-5.021, 7.526, 17.566], [-7.296, 6.105, 17.682], [-2.876, 11.44, 17.717], [-5.135, 10.142, 17.892], [-7.23, 8.71, 17.695], [-9.428, 7.412, 17.599], [-11.66, 6.108, 17.865], [-5.018, 12.748, 17.57], [-7.233, 11.571, 17.694], [-9.265, 10.132, 17.479], [-11.589, 8.742, 17.582], [-13.721, 7.418, 17.709], [-15.892, 6.118, 17.741], [-9.427, 12.861, 17.595], [-11.594, 11.536, 17.569], [-13.773, 10.136, 17.376], [-15.937, 8.723, 17.601], [-0.817, 7.486, 17.684], [-13.725, 12.873, 17.698], [-15.939, 11.576, 17.591], [-0.778, 10.148, 17.743], [-0.817, 12.813, 17.698], [-1.355, 6.116, 19.668], [-1.364, 8.8, 19.702], [-3.542, 7.443, 19.638], [-5.682, 6.108, 19.571], [-1.363, 11.493, 19.707], [-3.54, 10.147, 19.707], [-5.714, 8.712, 19.7], [-7.922, 7.446, 19.661], [-10.046, 6.106, 19.659], [-3.541, 12.852, 19.64], [-5.714, 11.577, 19.702], [-7.851, 10.144, 19.632], [-10.02, 8.849, 19.582], [-12.192, 7.528, 19.711], [-14.357, 6.11, 19.695], [-7.922, 12.842, 19.661], [-10.021, 11.438, 19.58], [-12.222, 10.145, 19.52], [-14.379, 8.838, 19.596], [-16.533, 7.469, 19.669], [-12.193, 12.758, 19.706], [-14.379, 11.454, 19.589], [-16.504, 10.148, 19.591], [-16.53, 12.828, 19.665], [0.165, 6.112, 21.658], [0.165, 8.802, 21.658], [-2.001, 7.457, 21.658], [-4.167, 6.112, 21.658], [0.165, 11.493, 21.658], [-2.001, 10.147, 21.658], [-4.167, 8.802, 21.658], [-6.333, 7.457, 21.658], [-8.499, 6.112, 21.658], [-2.001, 12.838, 21.658], [-4.167, 11.493, 21.658], [-6.333, 10.147, 21.658], [-8.499, 8.802, 21.658], [-10.665, 7.457, 21.658], [-12.831, 6.112, 21.658], [-6.333, 12.838, 21.658], [-8.499, 11.493, 21.658], [-10.665, 10.147, 21.658], [-12.831, 8.802, 21.658], [-14.997, 7.457, 21.658], [-10.665, 12.838, 21.658], [-12.831, 11.493, 21.658], [-14.997, 10.147, 21.658], [-14.997, 12.838, 21.658], [-2.723, 6.112, 23.714], [-2.723, 8.802, 23.714], [-4.889, 7.457, 23.714], [-7.055, 6.112, 23.714], [-2.723, 11.493, 23.714], [-4.889, 10.147, 23.714], [-7.055, 8.802, 23.714], [-9.221, 7.457, 23.714], [-11.387, 6.112, 23.714], [-4.889, 12.838, 23.714], [-7.055, 11.493, 23.714], [-9.221, 10.147, 23.714], [-11.387, 8.802, 23.714], [-13.553, 7.457, 23.714], [-15.719, 6.112, 23.714], [-9.221, 12.838, 23.714], [-11.387, 11.493, 23.714], [-13.553, 10.147, 23.714], [-15.719, 8.802, 23.714], [-0.557, 7.457, 23.714], [-13.553, 12.838, 23.714], [-15.719, 11.493, 23.714], [-0.557, 10.147, 23.714], [-0.557, 12.838, 23.714]]}, "run_times": ["search of a film's placings with PET-MAD (216 atoms): 348 s on 16 vCPUs (AMD EPYC).", "r²SCAN+rVV10 relaxation of a slab, 5 runs (96 to 216 atoms): 139 to 2,339 s each on 16 vCPUs (AMD EPYC, Intel Xeon).", "r²SCAN+rVV10 levels of a slab (216 atoms): 374 s on 16 vCPUs (AMD EPYC)."]}